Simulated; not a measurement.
{"formula": "Cu2BeSiS4", "space_group": "I-42m", "property": "point defect", "of": {"defect": "F on S's site"}, "method": {"name": "r²SCAN supercell at one k-point, searched from several starting structures in PBEsol, corrected for its size, and set against HSE06's band edges", "program": "VASP 6.6.1, with our DFT code for the band edges and the permittivity, and pydefect 0.10.1 for the correction"}, "notes": ["Charges from +1 to −3 were calculated, in a supercell of 48 atoms whose images lie 9.5 Å apart. There, at one mean-value k-point, away from Γ, VASP relaxed 19 defect structures with PBEsol, and then, with r²SCAN, the best at each charge that the defect held. A relaxation stops, often at its first step in the second functional, once it is predicted to gain under 4 meV more in the first or 8 meV in the second, and that gain is counted. One that runs out of steps may have up to 50 meV left. The size correction (after Kumagai and Oba) uses a static permittivity of 8.3 to 8.8 by axis.", "F₂ is taken as no richer than at 1000 K and 1 bar, and all else is at 0 K.", "The remaining notes are on the crystal's structure and ground state.", "r²SCAN puts Cu's and Ag's filled d levels too high, so such a compound's gap is typically 0.6 to 1.1 eV too narrow, and can close."], "caution": "Some of these results are doubtful; see the notes after them.", "values": {"host_band_gap_eV": 2.71, "stable_charges": [1, -1], "transition_levels": [{"charges": "+1/-1", "above_valence_band_eV": 1.03, "below_conduction_band_eV": 1.68}], "formation_energy_with_fermi_level_at_valence_band_top_eV": {"+1": 1.04, "-1": 3.11, "-2": 6.08, "-3": 8.93}, "formation_energy_with_fermi_level_in_mid_gap_eV": 1.75, "growth_for_these_energies": {"favours_the_defect": "most", "chemical_potentials_from_elements_at_0_K_eV": {"F": -4.53, "S": -1.0}, "in_equilibrium_with": ["the phases into which the crystal would decompose, in its place", "solid BeS from the Materials Project", "solid Cu₄Si from our own calculations", "solid SiS₂ from the Materials Project", "solid Cu₅Si₂S₇ (structure by analogy)", "solid BeF₂ from the Materials Project"]}}, "structure": {"cell": {"a": 5.005, "c": 10.596}, "sites": [["Cu", "4d", 0, 0.5, 0.25], ["Be", "2a", 0, 0, 0], ["Si", "2b", 0, 0, 0.5], ["S", "8i", 0.2493, 0.2493, 0.1158]], "relaxed_in": "r²SCAN", "starting_structure": "a calculated one, made by putting other elements into a structure from the Materials Project or the Crystallography Open Database and relaxing it with the learned potential PET-OMat"}, "ground_state": {"method": "r²SCAN", "program": "our DFT code", "energy_above_hull_meV_per_atom": 35, "magnetic_order": "none"}, "notes_on_the_results": {"notes": ["Aligned by the mean electrostatic potential, HSE06's valence-band top lies 0.72 eV below r²SCAN's, and its conduction-band bottom 0.11 eV above r²SCAN's, whose gap is 1.88 eV with the supercell's settings. Unless it is said below, a deep level stays put while those edges move, so its depth changes by that edge's shift.", "The level (+1/−1) takes more than one electron at once (negative U), and there the charge 0 lies 0.88 eV higher by a hydrogen-like estimate.", "At a charge of +1, it has 1 Si at 1.62 Å, where S had 1 Be at 2.15 Å, 1 Si at 2.16 Å and 2 Cu at 2.27 Å (of which 2 Cu are now 2.99 to 3.04 Å away and 1 Be is now 3.15 Å away), and lies 0.7 Å off the site. At a charge of −1, it has 1 Be at 1.47 Å and 2 Cu at 2.36 Å, where S had 1 Be at 2.15 Å, 1 Si at 2.16 Å and 2 Cu at 2.27 Å (of which 1 Si is now 2.97 Å away), and lies 1.1 Å off the site, and 2 Cu atoms have moved 1.0 Å off their sites.", "At a charge of −3 it or the atoms near it can rearrange, but the best such structure that was found misses being stable by 0.40 eV where it comes nearest: it has 1 Be at 1.48 Å and 2 Cu at 2.32 to 2.45 Å, where S had 1 Be at 2.15 Å, 1 Si at 2.16 Å and 2 Cu at 2.27 Å (of which 1 Si is now 3.16 Å away), and lies 1.1 Å off the site, and one Cu atom has moved 1.4 Å off its site.", "These energies put the crystal 20 meV per atom above its competing phases of other formulas, which is within the functional's error, so it is taken as level with them, which narrows the chemical potentials' range or fixes them.", "The size correction reaches 2.4 eV, so the energy at a charge of −3 is less sure. Only the nearest neighbours are listed, so longer bonds may be left out. HSE06 often makes so wide a gap too narrow, by a few tenths of an eV or, in the widest, by over 2 eV, so levels may lie further from one edge or both than is given, and one just inside the true gap may be missed. The edges' error also passes into the formation energies of charged states, and of those with a shallow or localised carrier.", "The remaining notes are on the crystal's structure and ground state.", "The crystal lies 35 meV per atom above another structure of this formula, one from our own calculations in space group I-4."], "on_the_method": {"known_error": "Twenty donors' levels were 0.15 eV from measured ones on average, but the seven deeper than 0.1 eV were 0.4 off and the worst 1.4; formation energies were 0.5 eV off for Schottky and Frenkel pairs, nearly all in halides, and a like calculation of neutral oxygen vacancies was 0.8 eV off."}}, "run_times": {"this_property": ["Our DFT code, r²SCAN single point (8 atoms, 75 k-points): 7 s on 4 vCPUs (AMD EPYC).", "Our DFT code, HSE06 single point with band energies (8 atoms, 75 k-points, bands at 4 k-points): 46 s on 16 vCPUs (AMD EPYC).", "Our DFT code, r²SCAN single point with band energies (8 atoms, 147 k-points, bands at 4 k-points): 11 s on 4 vCPUs (AMD EPYC).", "Our DFT code, r²SCAN DFPT Γ-point phonons, permittivity and Born charges with their ground state (8 atoms, 128 k-points, further k-points of its own for the field's response): 20 s on 16 vCPUs (AMD EPYC).", "pydefect, finite-size charge corrections, 20 runs: 2 to 3 s each on 4 vCPUs, summing to 46 s.", "Its runs, timed or not, include those on the perfect crystal, and any on an element, but not those behind its hull of competing phases."]}}